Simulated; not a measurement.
{"formula": "Li2PbSnCl6", "space_group": "R3", "property": "Mössbauer parameters", "of": {"nucleus": "119Sn"}, "method": {"name": "r²SCAN+rVV10", "program": "dft", "known_error": "In our tests its isomer shifts missed 27 measured ones by 0.12 mm/s on average, and its splittings were typically a quarter off, and too large for tin(II)."}, "notes": ["The parameters are for atoms at rest. Velocities are for the γ ray of 23.87 keV. The splitting has the sign of eQVzz, for the excited level's tabulated quadrupole moment Q of −132 mb (Stone, IAEA, INDC(NDS)-0833, 2021).", "The isomer shift is against CaSnO₃ or SnO₂, from the density at the nucleus by a straight line that is fitted to the measured shifts of 27 sites. How well it ranks similar crystals hasn't been tested.", "Spin–orbit coupling is left out, which can move the gradients at and beside Pb and Sn. In our tests it moved some heavy elements' by next to nothing, and Bi's in Bi₂Se₃ by over half.", "The remaining notes are on the crystal's structure and ground state.", "Without spin–orbit coupling, the gap in r²SCAN+rVV10 of a halide of Tl or Pb is typically about 10% too narrow.", "With spin–orbit coupling a gap in r²SCAN+rVV10 is usually too narrow, so it needn't be nearer the real one than the gap without."], "values": {"sites": {"Sn": {"isomer_shift_mm_per_s": 4.11, "quadrupole_splitting_mm_per_s": 0.55, "Vzz_1e21_V_per_m2": -6.62, "asymmetry": 0, "Vzz_axis": "along c"}}}, "structure": {"cell": {"a": 6.884, "c": 17.354}, "sites": [["Li", "3a", 0, 0, 0], ["Li", "3a", 0, 0, 0.4933], ["Pb", "3a", 0, 0, 0.2042], ["Sn", "3a", 0, 0, 0.699], ["Cl", "9b", 0.0088, 0.4168, 0.7581], ["Cl", "9b", 0.0132, 0.5929, 0.2601]], "relaxed_in": "r²SCAN+rVV10", "starting_structure": "a calculated one from the Alexandria database"}, "ground_state": {"method": "r²SCAN+rVV10", "program": "dft", "energy_above_hull_meV_per_atom": 31, "magnetic_order": "none"}, "notes_on_the_results": {"notes": ["By Löwdin's projections, Sn's valence shell holds 1.92 s and 1.33 p electrons, of which the p orbital along the axis of Vzz holds 0.49 electrons, and the two across it 0.42 each on average. These counts move charge from anions to cations, so they compare only between sites with like neighbours, and to about 0.03 electron. In our tests an imbalance of under 0.2 electron followed the gradient poorly. In a few test crystals an s electron was worth about +3.6 mm/s of shift, and a p electron −0.4."]}, "run_times": {"this_property": ["r²SCAN+rVV10 single point with electric field gradients (10 atoms, 196 k-points): 34 s on 4 vCPUs (Intel Xeon).", "r²SCAN+rVV10 single point (10 atoms, 196 k-points): 42 s on 4 vCPUs (Intel Xeon).", "Together these used 5.1 vCPU-minutes."]}}